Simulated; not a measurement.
{"step": "H in the O vacancy + H on a nearby anion → the vacancy + H₂, in a cell of charge +2", "site": "a vacancy of O", "place": "5.4 Å into the amorphous ZrO₂ from interface 1, amorphous ZrO₂ under amorphous Al₂O₃", "stack": "amorphous ZrO₂ on amorphous Al₂O₃", "series": ["the reactions of one O vacancy (at O56, a vacancy of O) in a stack of amorphous ZrO₂ on amorphous Al₂O₃, by the reagent", "the step H in the O vacancy + H on a nearby anion → the vacancy + H₂, in a cell of charge +2, at the O vacancy of amorphous ZrO₂ in a stack of amorphous ZrO₂ on amorphous Al₂O₃, by its depth at interface 1, amorphous ZrO₂ under amorphous Al₂O₃"], "model": "The clean cell has 250 atoms and is 11.0 × 11.0 Å in the plane. It repeats 12 Å of amorphous ZrO₂ and 11 Å of amorphous Al₂O₃, with no vacuum. The periodic stack has 12 Å of amorphous ZrO₂ and 11 Å of amorphous Al₂O₃, with two abrupt interfaces and no hydrogen. Both glasses were melted and quenched together, with walls to keep their cations from mixing, on the learned potential NEP89, and then annealed on the learned potential PET-MAD, while a restraint kept the layers from polarising along the normal. This one was chosen from 8 that r²SCAN relaxed, by their energies, gaps, built-in fields and odd coordinations. It was made with Hf, of which Zr then replaced all. r²SCAN aged it by keeping whichever of 294 local disturbances lowered it, and relaxed its atoms and its period at a fixed area. The glass rearranged a little on that replacement, with atoms moving by up to 1.3 Å. It is one model of many possible local structures.", "method": "Plane-wave PAW DFT in our DFT code, with waves that fade out about a cutoff of 510 eV and end at 561, the one k-point (¼, ¼, ¼) and 0.01 eV of Gaussian smearing. A model of springs sketched routes for this step, with its possible partners and the sides from which they meet. A learned potential followed those, and proposed 4 routes. The meta-GGA r²SCAN took a single point at each one's top, and relaxed the ends of each, with all atoms free in a fixed lattice. It ran a climbing-image nudged elastic band of five inner images on 1 of them. The screened hybrid HSE06 then relaxed that route's ends and band again. The values in the double range-separated hybrid HISS are single points on HSE06's structures. A charge's periodic images are removed by this study's own solution of Komsa and Pasquarello's model for layered dielectrics. A band edge is the bulk's in the same functional, lined up by the potential in its layer. Every functional's start, top and end were solved with a search for lower electronic states. This is one step at one site of one model, and another mechanism can be lower. The energies have no vibrations, tunnelling or temperature.", "known_errors": "Against 10 measured activation energies of H₂'s reaction with dangling bonds and of the H's loss, with zero-point terms, HSE06 was 0.35 eV off on average (16% of their size). That missed our marks, but beat predicting no change between like cases. The others' mean misses were: HISS 0.36 eV (17%), r²SCAN 0.39 eV (18%). At the Si and Ge of a channel, its barriers counted from H₂ in the gas were on average 0.33 eV too low (21%), and its energies to free an H atom 0.48 eV too high (18%). Some of the measured barriers count from H₂ dissolved in the oxide, which could move that first error by 0.1 eV (6%) either way. Those are all in Si, SiGe, SiC or SiO₂, and no other material's, passivant's or step's energy was checked. In 162 cases drawn at random, a wider search from another seed found a top over 0.1 eV lower in r²SCAN for 11, by up to 1.05 eV (65% of its barrier). In 124 cases, VASP's r²SCAN barrier on the same structures differed by 0.01 eV on average (0.9%).", "notes": ["The two paths differ in whether Zr16–O52 changes, so some of the functionals' spread may come from that."], "conventions": "The reaction energy is the end's less the start's. Each is this route's own local minimum, with the reactants or the products side by side, and their lowest form can lie well under it. Atoms keep their numbers in the clean stack, but for added ones and the site's own H, which follow those, and z runs across the layers. Each near atom is given in one periodic image, so a bond may cross the cell's edge. An IAO charge is an atom's charge in our DFT code's intrinsic atomic orbitals. This thin cell's gap is wider than the bulk's, so it can hold a carrier on atoms that it would leave in a thick layer.", "bonds_in_HSE06": {"broken": ["Zr5–H251", "Zr26–H251", "O194–H252"], "formed": ["Zr9–H252", "H251–H252"]}, "barrier_eV": {"HSE06": 0.54, "HISS": 0.63, "r²SCAN": 0.4}, "reverse_barrier_eV": {"HSE06": 0.54, "HISS": 0.61, "r²SCAN": 0.53}, "reaction_energy_eV": {"HSE06": 0.0, "HISS": 0.02, "r²SCAN": -0.13}, "agreement_of_the_functionals": {"spread_of_the_barrier": "0.23 eV, or 43% of HSE06's barrier", "all_give_the_reaction_energy_one_sign": false}, "paths": {"HSE06": {"distance_along_it_angstrom": [0.0, 0.88, 1.95, 2.95, 3.57, 3.88, 4.74], "uncorrected_energy_eV": [0.0, 0.55, 0.16, 0.05, 0.17, 0.21, 0.02], "lengths_angstrom": {"Zr5–H251": [2.11, 2.56, 3.32, 3.65, 3.45, 3.24, 3.79], "Zr9–H251": [2.86, 2.79, 2.83, 2.54, 2.44, 2.44, 2.44], "Zr9–H252": [3.4, 3.18, 2.98, 2.56, 2.51, 2.63, 2.4], "Zr26–H251": [1.98, 2.17, 2.5, 3.16, 2.99, 2.9, 3.45], "O194–H252": [0.97, 1.34, 2.05, 2.19, 2.47, 2.63, 2.28], "H251–H252": [1.61, 0.91, 0.76, 0.76, 0.75, 0.74, 0.76]}}, "r²SCAN": {"distance_along_it_angstrom": [0.0, 0.47, 0.99, 1.58, 2.16, 2.74, 3.34], "uncorrected_energy_eV": [0.0, 0.06, 0.42, 0.15, 0.01, -0.05, -0.1], "lengths_angstrom": {"Zr5–H251": [2.26, 2.46, 2.65, 2.99, 3.4, 3.6, 3.78], "Zr9–H251": [2.32, 2.4, 2.59, 2.65, 2.7, 2.55, 2.43], "Zr9–H252": [3.28, 3.21, 3.06, 2.96, 2.85, 2.59, 2.4], "Zr16–O52": [2.66, 2.87, 2.9, 2.94, 2.99, 2.99, 2.98], "Zr26–H251": [2.09, 2.07, 2.23, 2.37, 2.64, 3.03, 3.44], "O194–H252": [0.98, 1.0, 1.32, 1.83, 2.06, 2.16, 2.26], "H251–H252": [1.59, 1.42, 0.93, 0.76, 0.75, 0.76, 0.76]}}}, "hydrogen's_vibrations_in_r²SCAN": {"moving_atoms_with_all_others_held": ["H251", "H252"], "harmonic_modes_per_cm": {"start": [805, 833, 930, 938, 1369, 3355], "top": ["684i", 488, 747, 1230, 1390, 2006], "end": [370, 493, 618, 679, 845, 4095]}, "zero_point_energy_to_add_eV": {"barrier": {"H": -0.147, "D": -0.104}, "reverse_barrier": {"H": -0.077, "D": -0.054}, "reaction_energy": {"H": -0.07, "D": -0.05}}}, "rates": {"about": "Estimates as (kT/h) exp(−barrier/kT), with any zero-point term above, and with no entropy or tunnelling. They are for atoms that already lie as at that end, so the supply of a reactant isn't in them. A barrier under 0.15 eV has none, nor has a path with no top between its ends, or an end that is held or that lies over a dip. The isotope ratio is from the harmonic partition functions of the modes above. An error of 0.1 eV is a factor of 18 at 125 °C, and of 6 at 400 °C.", "forward at 125 °C": {"log10_per_second": {"HSE06": 7.9, "HISS": 6.8, "r²SCAN": 9.7}, "spread_in_decades": 2.9, "rate_over_that_with_D_for_every_moving_H": 3.5}, "forward at 400 °C": {"log10_per_second": {"HSE06": 10.2, "HISS": 9.5, "r²SCAN": 11.3}, "spread_in_decades": 1.8, "rate_over_that_with_D_for_every_moving_H": 2.2}, "reverse at 125 °C": {"log10_per_second": {"HSE06": 7.1, "HISS": 6.2, "r²SCAN": 7.2}, "spread_in_decades": 1.0, "rate_over_that_with_D_for_every_moving_H": 2.7}, "reverse at 400 °C": {"log10_per_second": {"HSE06": 9.7, "HISS": 9.2, "r²SCAN": 9.8}, "spread_in_decades": 0.6, "rate_over_that_with_D_for_every_moving_H": 2.2}}, "electrons_in_HSE06": {"gap of amorphous ZrO₂, eV": 5.06, "start": {"iao_charges": {"H251": -0.34, "H252": 0.38, "Zr5": 1.5, "Zr9": 1.58, "Zr26": 1.52, "O194": -0.76}}, "top": {"iao_charges": {"H251": -0.23, "H252": 0.21, "Zr5": 1.54, "Zr9": 1.59, "Zr26": 1.55, "O194": -0.8}, "localised orbitals over the valence edge of amorphous ZrO₂": [{"eV": -0.45, "spin": "both", "filling": 1.0, "largest_shares": {"O194": 0.19, "H251": 0.11, "O213": 0.06, "H252": 0.03}}]}, "end": {"iao_charges": {"H251": 0.06, "H252": -0.02, "Zr5": 1.53, "Zr9": 1.55, "Zr26": 1.6, "O194": -0.81}}}, "ends_in_HSE06": {"start": [{"atom": "H251", "bonds_angstrom": {"Zr26": 1.978, "Zr5": 2.11}, "bond_angles_degrees": [114.9]}, {"atom": "H252", "bonds_angstrom": {"O194": 0.974}}, {"atom": "Zr5", "bonds_angstrom": {"O52": 2.026, "O92": 2.039, "O249": 2.103, "H251": 2.11, "O207": 2.139, "O194": 2.221, "O75": 2.259}}, {"atom": "Zr9", "bonds_angstrom": {"O106": 1.959, "O52": 1.977, "O250": 2.057, "O54": 2.07, "O72": 2.151}}, {"atom": "Zr26", "bonds_angstrom": {"O111": 1.922, "H251": 1.978, "O246": 2.035, "O104": 2.153, "O249": 2.195, "O54": 2.239}}, {"atom": "O194", "bonds_angstrom": {"H252": 0.974, "Zr5": 2.221, "Zr6": 2.229, "Zr14": 2.34}, "bond_angles_degrees": [90.0, 91.9, 92.5, 93.6, 126.8, 142.5]}], "end": [{"atom": "H251", "bonds_angstrom": {"H252": 0.76}}, {"atom": "H252", "bonds_angstrom": {"H251": 0.76, "Zr9": 2.404}, "bond_angles_degrees": [83.9]}, {"atom": "Zr5", "bonds_angstrom": {"O52": 2.03, "O194": 2.037, "O92": 2.056, "O249": 2.104, "O207": 2.138, "O75": 2.154}}, {"atom": "Zr9", "bonds_angstrom": {"O52": 1.957, "O106": 1.971, "O250": 2.072, "O54": 2.081, "O72": 2.143, "H252": 2.404}}, {"atom": "Zr26", "bonds_angstrom": {"O111": 1.929, "O246": 1.959, "O104": 2.117, "O249": 2.123, "O54": 2.187}}, {"atom": "O194", "bonds_angstrom": {"Zr5": 2.037, "Zr6": 2.088, "Zr14": 2.284}, "bond_angles_degrees": [91.4, 129.4, 138.8]}]}, "near_atoms_in_HSE06_angstrom": {"start": {"H252": [0.28, -0.46, 0.14], "H251": [-0.43, 0.91, -0.3], "O194": [0.79, -0.98, -0.51], "Zr5": [0.91, 0.74, -1.91], "O213": [-0.12, -1.98, 1.47], "O52": [2.07, 1.5, -0.43], "Zr6": [-0.69, -2.64, -0.56], "O90": [-2.46, -1.37, -0.16], "Zr26": [-1.85, 2.28, -0.54], "Zr14": [1.98, -2.09, 1.18], "O249": [-0.23, 2.5, -2.01], "Zr9": [1.43, 2.59, 1.08], "O237": [2.96, -0.16, 1.37], "O54": [-0.59, 3.03, 1.16], "O92": [0.23, -0.64, -3.25], "O104": [-2.75, 1.51, 1.26], "O111": [-3.02, 1.23, -1.64], "O75": [2.84, -0.38, -2.28], "O48": [-0.7, 1.24, 3.53], "O234": [1.2, -3.73, 0.16], "O43": [0.65, -3.1, -2.25], "O106": [1.9, 2.05, 2.9], "O51": [3.54, -2.04, -0.25], "O207": [2.01, 1.75, -3.45], "Zr20": [1.92, -1.96, -3.43], "Zr12": [-2.16, 2.75, 2.91], "O246": [-2.36, 4.24, -0.33], "O72": [3.45, 3.3, 0.91], "Zr7": [0.95, 3.61, -3.33], "O250": [1.34, 4.65, 1.05], "Zr19": [3.15, 5.43, 1.67]}, "top, those over 0.1 Å from the start": {"H252": [0.0, 0.0, 0.0], "H251": [-0.44, 0.78, 0.17], "Zr5": [1.02, 0.66, -1.93], "O249": [-0.19, 2.37, -1.87], "O43": [0.6, -3.17, -2.31]}, "end, those over 0.1 Å from the start": {"H252": [0.37, 0.46, 1.11], "H251": [0.08, 0.7, 1.77], "O194": [0.81, -0.98, -0.61], "Zr5": [1.04, 0.58, -1.89], "Zr6": [-0.66, -2.46, -0.58], "O90": [-2.4, -1.28, -0.15], "Zr26": [-1.93, 2.36, -0.5], "Zr14": [1.96, -2.0, 1.08], "O249": [-0.24, 2.25, -1.79], "O43": [0.57, -3.22, -2.34], "Zr7": [0.86, 3.57, -3.24]}}, "other_routes_in_r²SCAN": ["Its start relaxed to quite another structure."], "run_times": ["r²SCAN relaxation in our DFT code (250 atoms): 46 s on 16 vCPUs (AMD EPYC).", "r²SCAN single point with a search for lower states in our DFT code, 4 runs (250 to 251 atoms): 138 to 654 s each on 16 vCPUs (AMD EPYC, Intel Xeon).", "sketches of the reaction's routes from a model of springs: 5 s on 2 vCPUs (Intel Xeon).", "searches for saddles and their ends with a learned potential, and not DFT (251 atoms): 72 s on one shared H100.", "r²SCAN single point in our DFT code, 4 runs (251 atoms): 37 to 81 s each on 16 vCPUs (AMD EPYC, Intel Xeon, Intel Xeon 6975P-C).", "r²SCAN relaxation of a reaction's end in our DFT code, 8 runs (251 atoms): 106 to 825 s each on 16 vCPUs (AMD EPYC, Intel Xeon).", "r²SCAN elastic band in our DFT code (251 atoms): 836 s on 16 vCPUs (AMD EPYC).", "HSE06 relaxation in our DFT code (250 atoms): 357 s on 16 vCPUs (AMD EPYC).", "HSE06 single point with a search for lower states in our DFT code (250 atoms): 613 s on 32 vCPUs (AMD EPYC).", "HSE06 relaxation of a reaction's end in our DFT code, 2 runs (251 atoms): 853 to 1,487 s each on 16 vCPUs (Intel Xeon).", "HSE06 elastic band in our DFT code (251 atoms): 3,719 s on 32 vCPUs (AMD EPYC 9755).", "HSE06 single point with a search for lower states in our DFT code, 3 runs (251 atoms): 38 to 39 s each on one H100.", "HISS single point with a search for lower states in our DFT code, 3 runs (251 atoms): 55 to 56 s each on one H100.", "HISS single point with a search for lower states in our DFT code (250 atoms): 638 s on 32 vCPUs (AMD EPYC).", "r²SCAN displacements of hydrogen in our DFT code, 3 runs (251 atoms): 418 to 932 s each on 16 vCPUs (Intel Xeon, Intel Xeon 6975P-C)."]}